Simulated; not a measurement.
{"formula": "HfNiPdPt", "space_group": "Pmmm", "property": "Bader charges", "method": {"name": "r²SCAN, with Bader's analysis of the density", "program": "our DFT code", "known_error": "In our tests on over 100 crystals, our DFT code's and VASP's mean charges of an element differed by 0.01 e in the median, and by about 0.3 e at most, in perchlorates, where our DFT code's match a calculation with all the electrons."}, "notes": ["A Bader charge is not an oxidation state: in a salt it's usually smaller, and in an alloy it also counts how the atoms share the space.", "Our own script averages the atoms' charges, and gives any maximum of the density on a bond between two like atoms of a non-metal or metalloid to those atoms.", "Electrons between the atoms, as in an electride, count as an atom's unless the density has a maximum there.", "The values leave out spin–orbit coupling."], "structure": {"cell": {"a": 3.883, "b": 3.91, "c": 3.928}, "sites": [["Hf", "1a", 0, 0, 0], ["Ni", "1g", 0, 0.5, 0.5], ["Pd", "1d", 0.5, 0, 0.5], ["Pt", "1f", 0.5, 0.5, 0]], "relaxed_in": "r²SCAN", "starting_structure": "a calculated one from the Alexandria database"}, "values": {"mean_charges_e": {"Hf": 1.85, "Ni": -0.18, "Pd": -0.59, "Pt": -1.09}, "mean_basin_volumes_Å3": {"Hf": 11.9, "Ni": 12.4, "Pd": 16.2, "Pt": 19.2}}, "ground_state": {"method": "r²SCAN", "program": "our DFT code", "energy_above_hull_meV_per_atom": 28, "magnetic_order": "none"}, "run_times": {"this_property": ["Our DFT code, r²SCAN single point with Bader charges (4 atoms, 3,456 k-points): 44 s on 4 vCPUs (AMD EPYC)."]}}